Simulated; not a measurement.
{"formula": "InSeCl", "space_group": "P2_1/c", "property": "relaxed structure and formation energy", "method": {"name": "r²SCAN+rVV10", "program": "dft", "known_error": "On layered crystals in our tests, it missed measured formation enthalpies by 0.08 eV per atom and volumes by 1.9% on average. Its competing phases and elements may have used any of our builds. Put on one zero, their energies agreed within 0.13 meV per atom in nine of ten, but about one magnetic run in fifty ended in another state."}, "notes": ["A learned potential took the relaxation's first steps, and DFT finished it. No distortion of lower symmetry was looked for, except any that an order of spins or orbitals brings, so the crystal may be unstable against one.", "The hull is built from a list of measured and predicted phases of these elements, in the same method. Most of those were relaxed by a learned potential and then loosely by DFT, which in a few left the potential's cell as it was.", "The formation energy is relative to fcc In, trigonal Se and Cl₂ molecules.", "The gap in r²SCAN+rVV10 is typically 20 to 30% too narrow, by our tests."], "caution": "Some of these results are doubtful; see the notes after them.", "values": {"formation_energy_eV_per_atom": -1.045, "energy_above_hull_meV_per_atom": 0, "cohesive_energy_eV_per_atom": 3.26, "band_gap_eV": 2.4, "gap_is_direct": false, "least_direct_gap_eV": 2.41, "density_g_per_cm3": 4.79, "volume_Å3_per_atom": 26.47, "magnetic_order": "none", "dimensions_of_bonding": 2, "is_polar": false, "nearest_neighbours_Å": {"In–Se": 2.61, "In–Cl": 2.66}, "neighbours": {"In": "3 Se (1 at 2.61, 1 at 2.63 and 1 at 2.68 Å) and 3 Cl (1 at 2.66, 1 at 2.70 and 1 at 2.99 Å)", "Se": "3 In (1 at 2.61, 1 at 2.63 and 1 at 2.68 Å)", "Cl": "3 In (1 at 2.66, 1 at 2.70 and 1 at 2.99 Å)"}, "shortest_distances_of_other_pairs_Å": {"In–In": 3.63}, "lowest_mixture_of_other_formulas": [{"formula": "In2Se3", "space_group": "I4_1/amd", "share_of_atoms": 0.556, "formation_energy_eV_per_atom": -0.674, "structure_is_by_analogy": true}, {"formula": "InCl3", "space_group": "C2/m", "share_of_atoms": 0.444, "formation_energy_eV_per_atom": -1.461, "structure_is_by_analogy": true}], "energy_above_that_mixture_meV_per_atom": -21}, "measured": ["Measured on InSeCl (CdCl2 type, R-3m): density 4.52 g/cm³ (experimental density, not X-ray)."], "structure": {"cell": {"a": 6.665, "b": 7.503, "c": 6.893, "beta": 112.88}, "sites": [["In", "4e", -0.0278, 0.1257, 0.2659], ["Se", "4e", 0.2496, 0.6199, 0.9823], ["Cl", "4e", 0.2456, 0.1232, 0.0096]], "relaxed_in": "r²SCAN+rVV10", "before_relaxation": {"source": "a calculated one, made by putting other elements into a structure from the Materials Project or the Crystallography Open Database and relaxing it with the learned potential PET-OMat", "space_group": "P2_1/c", "cell": {"a": 7.509, "b": 7.336, "c": 7.935, "beta": 116.69}, "sites": [["In", "4e", 0.0316, 0.1951, 0.3782], ["Se", "4e", 0.1905, 0.6367, 0.9387], ["Cl", "4e", 0.2994, 0.1088, 0.0786]]}}, "notes_on_the_results": {"notes": ["The crystal's relaxation moved far from the starting structure.", "Through its 3 Se and 3 Cl, In shares edges with 6 In.", "The strongest bonds, judged by their lengths, form layers, and the shortest contact between those is Se–Se at 3.71 Å.", "The relaxed crystal is itself among the listed phases, one built by analogy with a form of InSCl.", "No moments survive from a start with parallel spins.", "The band gap is indirect, from a point near k = (0.04, 0, 0.22) to the zone-boundary point k = (0.5, 0, −0.5). The least direct gap lies at Γ. Here k is in the reciprocal axes of the conventional cell."]}, "run_times": {"relaxation_and_ground_state": ["r²SCAN+rVV10 single point (12 atoms, 36 k-points, spin-polarised): 25 s on 4 vCPUs (Intel Xeon).", "r²SCAN+rVV10 relaxation, 3 runs (12 atoms): from 6 s (36 k-points, 4 steps) to 20 s (36 k-points, 12 steps) on 16 vCPUs, summing to 34 s.", "r²SCAN+rVV10 single point with band energies, 2 runs (12 atoms, 36 k-points): 6 s (bands at 51 k-points) and 8 s (bands at 99 k-points) on 16 vCPUs (AMD EPYC).", "r²SCAN+rVV10 single point with band energies (12 atoms, 36 k-points, bands at 11 k-points): 11 s on 4 vCPUs (Intel Xeon).", "Together these used 15 vCPU-minutes."]}}